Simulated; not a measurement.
{"property": "adsorption energy beyond DFT", "adsorbate": "SiCl4", "adsorbate_name": "silicon tetrachloride", "adsorbate_formula": "Cl4Si", "surface": "bare Ru(0001)", "series": ["Adsorption of the chlorosilanes on bare Ru(0001), changing the number of Cl", "Adsorption of the methylchlorosilanes on bare Ru(0001), changing the number of Cl", "Adsorption of the compounds SiX4 on bare Ru(0001), changing the ligands", "Adsorption of the compounds MCl4 on bare Ru(0001), changing the central atom M", "Adsorption of SiCl4 on the close-packed faces of bare metals, changing the metal", "Adsorption of SiCl4 on the metals, nitrides and oxides that meet in selective deposition, changing the surface", "Adsorption of SiCl4 on Ru(0001), changing how the surface is ended"], "definition": "The energy of the slab with one adsorbate, less those of the relaxed clean slab and the free adsorbate, so that a negative one means binding. It has no zero-point, thermal or spin–orbit term.", "slab": "The slab was cut from the bulk crystal, with 4 atomic layers. The lowest 2 are held at the bulk's places. Its cell has 64 Ru, and one adsorbate on one side, which is 0.99 per nm².", "structures": "A value beyond DFT is from single points on r²SCAN+rVV10's lattice and structures, and not at its own minimum. The structure with the adsorbate is the lowest found in which it stays whole, from poses that learned potentials proposed. 3 of its Cl are each bonded to 1 Ru of the surface.", "methods": {"RPA": "Exact exchange and the RPA's correlation on PBEsol's orbitals, with PAW, cutoffs of 570 eV for the orbitals and 200 eV for the response, and the DFT code's own corrections for that cutoff and for the mesh. It takes the whole slab, without spin, in a cell 24 Å high, with a shifted 2×2 mesh, and the free adsorbate in a box. The slab has Fermi–Dirac smearing of 0.1 eV.", "the functionals": "Plane-wave PAW DFT, with a dipole correction and Gaussian smearing of 0.2 eV, extrapolated to none. r²SCAN+rVV10 relaxed the slabs at a cutoff of 570 eV with a shifted 2×2 mesh, and their energies are single points with a shifted 3×3 mesh. rev-vdW-DF2 and vdW-DF2 each relaxed the lowest structure and its references again, with no search of its own (so a looser form may be lower in it) and with the slab scaled to its own lattice, at 510 eV (570 for vdW-DF2). The free adsorbate is in a box, at Γ with 0.01 eV of smearing. The DFT code's cutoffs are the middle of a smooth edge, and its single points have its search for lower electronic states. The slab's runs have no spin."}, "known_errors": {"beyond DFT": "This sort of face and adsorbate is unchecked against measurements. Against 16 measured energies of NH₃ and small organic molecules on Cu, Ag, Au and Pt, RPA erred by 0.12 eV (18%) on average, and missed our marks for changes between like cases; r²SCAN+rVV10 erred by 0.22 eV (31%) in the same cases. In tests of convergence alone, a finer mesh or a higher response cutoff moved the RPA by 0.01 eV (1%) on average.", "the functionals": "Against 16 measured energies of NH₃ and small organic molecules on Cu, Ag, Au and Pt, r²SCAN+rVV10 failed our check. It missed them by 0.22 eV on average (31% of their mean), always binding too strongly, and changes between like cases by 0.22 eV (42%). The other methods' errors in the energies were 11% in rev-vdW-DF2, 34% in vdW-DF2 and 55% in RPBE (4 cases). None of those adsorbates had Cl or Si. Against the RPA on its own structures, on Cu, Ru, Mo and TiN, r²SCAN+rVV10 bound molecules more strongly by 0.42 eV on average (44%, in 38 cases), and atoms and radicals by 0.45 eV (12%, in 17). rev-vdW-DF2 did so by 21% and 13%. In 70 random cases, two searches that were at least as thorough as this one differed by over 0.05 eV in five (by up to 1.2 eV, or about 50%), and in a sixth only one of them found a minimum with the molecule whole. So a lower structure is missed in a few per cent or more. In 25 cases, 1.3 to 2 times the area moved the energy by 0.02 eV on average (1%), and 0.19 at most. On ten metallic faces two more held layers moved CO's and O's energies by 0.06 eV on average (2%), and by 0.13 at most."}, "notes": ["In r²SCAN+rVV10 the search also met a lower product of a reaction, so the whole adsorbate is at best metastable."], "adsorption_energy_eV": {"RPA": -0.37, "r²SCAN+rVV10": -0.81, "rev-vdW-DF2": -0.6, "vdW-DF2": -0.4}, "agreement": "All the methods agree on the sign.", "structure": {"about": "In Å, from the slab's nearest atom, with z along the outward normal.", "cell_ang": [[10.788, 0.0, 0.0], [-5.394, 9.343, 0.0], [0.0, 0.0, 27.0]], "adsorbate": ["Si -1.38 -0.80 3.33", "Cl -1.38 -2.71 2.63", "Cl 0.28 0.16 2.63", "Cl -3.04 0.16 2.63", "Cl -1.38 -0.80 5.34"], "nearest_atoms_of_the_slab": ["Ru 0.00 0.00 0.00", "Ru -2.76 0.00 0.00", "Ru -1.38 -2.39 0.00", "Ru 2.69 -0.02 -0.05", "Ru -0.02 -4.71 -0.05", "Ru -5.45 -0.02 -0.05", "Ru -2.74 -4.71 -0.05", "Ru -4.09 2.34 -0.05", "Ru 1.33 2.34 -0.05", "Ru 1.35 -2.37 -0.05", "Ru -4.11 -2.38 -0.05", "Ru -1.38 2.35 -0.05"]}, "run_times": ["the RPA on PBEsol's orbitals, in the DFT code (69 atoms): 189 s on one H200.", "the RPA on PBEsol's orbitals, in the DFT code (64 atoms): 193 s on one H100.", "the RPA on PBEsol's orbitals, for the free adsorbate, in the DFT code (5 atoms): 21 s on one H100."]}